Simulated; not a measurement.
{"formula": "SrY4Au5", "space_group": "P4/mmm", "property": "plasma frequency and Fermi velocity", "method": {"name": "r²SCAN", "program": "The DFT code and BoltzTraP2 26.3.1", "known_error": "In our tests on 28 metals, its plasma frequencies missed the measured ones by 13% in the median and were mostly too high, most of all in the magnets Fe and FeSn, at 1.7 and 2.6 times the measured."}, "notes": ["BoltzTraP2 interpolated the bands from 546 irreducible k-points. The sums over the Fermi surface are at 300 K, without spin–orbit coupling. The plasma frequency is Drude's, unscreened. All electrons are taken to have one mean free path λ, which isn't calculated. Correlations that make electrons heavier are left out."], "structure": {"cell": {"a": 3.623, "c": 18.208}, "sites": [["Sr", "1a", 0, 0, 0], ["Y", "2g", 0, 0, 0.2069], ["Y", "2g", 0, 0, 0.403], ["Au", "1d", 0.5, 0.5, 0.5], ["Au", "2h", 0.5, 0.5, 0.1201], ["Au", "2h", 0.5, 0.5, 0.3048]], "relaxed_in": "r²SCAN", "starting_structure": "a calculated one from the Alexandria database"}, "values": {"plasma_frequency_eV": 4.4, "rms_fermi_velocity_1e5_m_per_s": 5.66, "resistivity_times_mean_free_path_1e-16_ohm_m2": 15.2, "lowest_plasma_frequency_eV": 2.92, "highest_plasma_frequency_eV": 4.98, "resistivity_times_mean_free_path_along_best_axis_1e-16_ohm_m2": 12.2, "resistivity_times_mean_free_path_along_worst_axis_1e-16_ohm_m2": 30.4}, "ground_state": {"method": "r²SCAN", "program": "dft", "energy_above_hull_meV_per_atom": 45, "magnetic_order": "none"}, "notes_on_the_results": {"notes": ["The plasma frequency is 4.98 eV in the ab plane and 2.92 along c, with a root mean square of 4.40. On their own k-mesh, these sums have 0.55 states per eV and atom at the Fermi level.", "The resistivity times λ is 12.2 × 10⁻¹⁶ Ω m² in the ab plane and 30.4 along c, with a harmonic mean of 15.2."]}, "run_times": {"this_property": ["r²SCAN single point with band energies (10 atoms, 256 k-points, bands at 45 k-points): 25 s on 4 vCPUs (AMD EPYC).", "r²SCAN single point with band energies, 6 runs (10 atoms, 256 k-points): from 9 s (bands at 240 k-points) to 30 s (bands at 320 k-points) on 16 vCPUs (AMD EPYC), summing to 2.1 min.", "BoltzTraP2, band interpolation and Boltzmann transport, 4 runs (10 atoms, 10 bands): from 7 s (45 irreducible k-points) to 11 s (546 irreducible k-points) on 4 vCPUs, summing to 36 s.", "Together these used 38 vCPU-minutes."]}}